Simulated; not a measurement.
{"formula": "MgGaAlO4", "space_group": "P4_122", "property": "refractive index and optical absorption", "method": {"name": "r²SCAN by independent particles, moved to HSE06's gap, without excitons, local fields, phonons or spin–orbit coupling", "program": "dft", "known_error": "In our tests on 54 crystals with direct gaps over 1.2 eV, it missed the refractive index measured below the gap by 3% on average, while Abbe numbers were about a quarter too high, and absorption near the edge was often only half the measured."}, "notes": ["The remaining notes are on the crystal's structure and ground state.", "The gap in r²SCAN is typically 20 to 30% too narrow, by our tests."], "caution": "The crystal's structure or ground state is in some doubt; see the notes after the results.", "values": {"refractive_index_at_long_wavelengths": 1.75, "electronic_permittivity": 3.05, "refractive_index_at_589_nm": 1.76, "birefringence_at_long_wavelengths": 0.001, "birefringence_at_589_nm": 0.001, "abbe_number": 63, "onset_of_direct_absorption_at_1_per_μm_eV": 6.07, "onset_above_band_gap_eV": 0.17, "onset_of_direct_absorption_at_10_per_μm_eV": 6.66, "direct_absorption_at_589_nm_per_μm": 0, "efficiency_of_an_ideal_solar_cell_0.5_μm_thick_by_direct_absorption_percent": 0.0}, "structure": {"cell": {"a": 5.774, "c": 8.158}, "sites": [["Mg", "4a", 0, 0.2442, 0], ["Ga", "4b", 0.5, 0.2418, 0], ["Al", "4c", 0.2535, 0.2535, 0.375], ["O", "8d", 0.0036, 0.2579, 0.7477], ["O", "8d", 0.2579, 0.4927, 0.9932]], "relaxed_in": "r²SCAN", "starting_structure": "a calculated one from the Open Quantum Materials Database"}, "ground_state": {"method": "r²SCAN", "program": "dft", "energy_above_hull_meV_per_atom": 55, "magnetic_order": "none"}, "notes_on_the_results": {"notes": ["Every transition is moved up by 1.04 eV, which makes the least direct gap 5.94 eV, as in HSE06. The band gap in HSE06 is 5.90 eV, and without phonons nothing is absorbed between the two.", "The transition across r²SCAN's least direct gap, at Γ, is weak: its Kane energy 2|p|²/m is 0.11 eV, as a mean over polarisations (0.08 across c and 0.15 along c). That is summed over the 3 transitions within about 0.03 eV of the lowest. The first transition at that point whose mean Kane energy is 1 eV or more lies 0.11 eV higher.", "The polarisations' onsets lie close together: their spread, from where one reaches 1 per μm to where all do, is 0.01 eV.", "Up to 13 eV, the mean ε₂, smoothed by 0.1 eV, has a peak of 4.9 at 11.2 eV.", "The onsets share the error of HSE06's gap. In our tests on crystals other than halides to which it gave 4 to 6 eV, HSE06 missed 14 measured band gaps by 0.4 eV on average, nearly always too narrow, and 28 edges of absorption by as much, either way.", "The remaining notes are on the crystal's structure and ground state.", "The crystal lies 55 meV per atom above another structure of this formula, one from OQMD in space group P4_122 too but with its atoms arranged differently."]}, "run_times": {"this_property": ["HSE06 single point with band energies (28 atoms, 32 k-points, bands at 1 k-point): 29 s on 16 vCPUs (AMD EPYC).", "r²SCAN single point with independent-particle optics (28 atoms, 64 k-points, 167 bands, k·p interpolation between the k-points): 81 s on 4 vCPUs (AMD EPYC).", "r²SCAN single point with independent-particle optics (28 atoms, 64 k-points, 1 k-point for the optics, 46 empty bands): 28 s on 4 vCPUs (AMD EPYC).", "Together these used 15 vCPU-minutes."]}}